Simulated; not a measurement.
{"formula": "BaSrAuI", "space_group": "R3m", "property": "band gap", "method": {"name": "HSE06, without phonons or spin–orbit coupling, but for the values that name the coupling", "program": "dft", "known_error": "In our tests on 27 semiconductors to which it gave under 1 eV, HSE06 missed the measured gap by 0.2 eV on average."}, "notes": ["HSE06's band edges were sought on its k-mesh, at points where the ground state's bands lie at or near their edges, and where its own levels pointed to a narrower gap. So a place that symmetry doesn't fix is usually taken from those bands, and is only rough.", "The change that spin–orbit coupling makes to the gap is from HSE06 made self-consistent with it.", "The gap with the coupling is the one to compare with measurement.", "In our tests on 16 gaps under 4 eV, HSE06 with the coupling was 0.2 eV narrower than measured on average, and it can be 1 eV narrower in an ionic crystal.", "Coordinates of k are in the reciprocal axes of the conventional cell."], "caution": "Some of these results are doubtful; see the notes after them.", "structure": {"cell": {"a": 4.559, "c": 25.692}, "sites": [["Ba", "3a", 0, 0, 0], ["Sr", "3a", 0, 0, 0.1968], ["Au", "3a", 0, 0, 0.596], ["I", "3a", 0, 0, 0.4331]], "relaxed_in": "r²SCAN+rVV10", "starting_structure": "a calculated one from the Alexandria database"}, "values": {"band_gap_eV": 0.23, "gap_type": "direct", "valence_top_at": "near k = (0.18, 0.18, 1.5)", "conduction_bottom_at": "near k = (0.18, 0.18, 1.5)", "least_direct_gap_eV": 0.23, "band_gap_with_spin_orbit_eV": 0.07, "gap_type_with_spin_orbit": "indirect, but nearly direct", "least_direct_gap_with_spin_orbit_eV": 0.1}, "ground_state": {"method": "r²SCAN+rVV10", "program": "dft", "energy_above_hull_meV_per_atom": 35, "band_gap_eV": 0.11, "band_gap_with_spin_orbit_eV": 0.0, "magnetic_order": "none"}, "notes_on_the_results": {"notes": ["The valence bands are as high at a point near k = (0.34, 0.32, 0.31), to within 0.01 eV.", "In so narrow a gap the coupling may have inverted the bands, which this calculation doesn't check.", "The remaining notes are on the crystal's structure and ground state.", "Spin–orbit coupling takes the ground state's density of states at the Fermi level from 0.00 to 0.04 per eV per atom."]}, "run_times": {"this_property": ["HSE06 single point with band energies, 3 runs (4 atoms, 108 k-points): from 13 s (bands at 7 k-points) to 36 s (bands at 8 k-points) on 16 vCPUs, summing to 83 s.", "HSE06+SOC single point with band energies, 3 runs (4 atoms, 108 k-points): from 4.4 min (bands at 2 k-points) to 5.8 min (bands at 15 k-points) on 16 vCPUs (Intel Xeon), summing to 15 min.", "Together these used 4.3 vCPU-hours."]}}